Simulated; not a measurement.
{"formula": "ZrTi2Rh3", "space_group": "P4/mmm", "property": "relaxed structure and formation energy", "method": {"name": "r²SCAN", "program": "dft", "known_error": "On alloys and other crystals with few anions or none in our tests, it missed measured formation enthalpies by 0.05 eV per atom and volumes by 1.5% on average. Its competing phases and elements may have used any of our builds. Put on one zero, their energies agreed within 0.13 meV per atom in nine of ten, but about one magnetic run in fifty ended in another state."}, "notes": ["A learned potential took the relaxation's first steps, and DFT finished it. No distortion of lower symmetry was looked for, except any that an order of spins or orbitals brings, so the crystal may be unstable against one.", "The hull is built from a list of measured and predicted phases of these elements, in the same method. Most of those were relaxed by a learned potential and then loosely by DFT, which in a few left the potential's cell as it was.", "In our tests the cohesive energies of 22 transition metals missed by 0.4 eV per atom on average, and a compound carries its elements' errors in proportion.", "The states at the Fermi level are averaged over about 0.1 eV.", "A label such as Rh1 counts that element's sites, in the structure's order.", "The formation energy is relative to ω-Zr (lower in r²SCAN than its usual form), ω-Ti (lower in r²SCAN than its usual form) and fcc Rh.", "Our list of phases has no other structure of this formula, so none was compared."], "caution": "Some of these results are doubtful; see the notes after them.", "structure": {"cell": {"a": 3.035, "c": 10.214}, "sites": [["Zr", "1a", 0, 0, 0], ["Ti", "2g", 0, 0, 0.3412], ["Rh", "1d", 0.5, 0.5, 0.5], ["Rh", "2h", 0.5, 0.5, 0.2006]], "relaxed_in": "r²SCAN", "before_relaxation": {"source": "a calculated one from the Alexandria database", "space_group": "P4/mmm", "cell": {"a": 3.059, "c": 10.234}, "sites": [["Zr", "1a", 0, 0, 0], ["Ti", "2g", 0, 0, 0.3419], ["Rh", "1d", 0.5, 0.5, 0.5], ["Rh", "2h", 0.5, 0.5, 0.1998]]}}, "values": {"formation_energy_eV_per_atom": -0.826, "energy_above_hull_meV_per_atom": 28, "cohesive_energy_eV_per_atom": 6.06, "band_gap_eV": 0.0, "states_at_fermi_level_per_eV_per_atom": 0.67, "unenhanced_sommerfeld_coefficient_mJ_per_K2_per_mol_of_atoms": 1.58, "density_g_per_cm3": 8.75, "volume_Å3_per_atom": 15.68, "magnetic_order": "ferromagnetic", "kind_of_order_is_decided_in_this_method": false, "net_moment_μB_per_formula_unit": 0.17, "dimensions_of_bonding": 3, "is_polar": false, "nearest_neighbours_Å": {"Ti–Rh": 2.58, "Zr–Rh": 2.97}, "neighbours": {"Zr": "8 Rh at 2.97 Å, 4 Zr at 3.04 Å and 2 Ti at 3.49 Å", "Ti": "8 Rh (4 at 2.58 and 4 at 2.69 Å), 5 Ti (4 at 3.04 and 1 at 3.24 Å) and 1 Zr at 3.49 Å", "Rh1": "8 Ti at 2.69 Å and 6 Rh (4 at 3.04 and 2 at 3.06 Å)", "Rh2": "4 Ti at 2.58 Å, 4 Zr at 2.97 Å and 5 Rh (4 at 3.04 and 1 at 3.06 Å)"}, "lowest_mixture_of_other_formulas": [{"formula": "ZrTiRh2", "space_group": "Cmcm", "share_of_atoms": 0.667, "formation_energy_eV_per_atom": -0.874, "structure_is_by_analogy": true}, {"formula": "TiRh", "space_group": "Cmcm", "share_of_atoms": 0.333, "formation_energy_eV_per_atom": -0.814, "structure_is_by_analogy": true}], "energy_above_that_mixture_meV_per_atom": 28}, "notes_on_the_results": {"notes": ["Another state ties with parallel spins, which are shown by convention.", "The magnetic order is undecided, since the lowest states are too close to rank with confidence. DFT often gives a metal weak moments that the real one lacks, so this one's may not be real."]}, "run_times": {"relaxation_and_ground_state": ["The learned potential PET-MAD, first guess at the structure, which DFT may not use (6 atoms): 13 s on 4 vCPUs (AMD EPYC).", "r²SCAN single point, 17 runs: from 6 s (6 atoms, 384 k-points, light settings) to 43 s (12 atoms, 200 k-points, spin-polarised, light settings) on 4 vCPUs (AMD EPYC), summing to 4.5 min.", "r²SCAN single point, 2 runs (spin-polarised): 16 s (12 atoms, 512 k-points) and 18 s (24 atoms, 128 k-points, light settings) on 16 vCPUs (AMD EPYC).", "r²SCAN relaxation (6 atoms, 392 k-points, 5 steps): 13 s on 4 vCPUs (AMD EPYC).", "r²SCAN relaxation, 4 runs (4 steps): from 10 s (6 atoms, 1,024 k-points) to 26 s (12 atoms, 512 k-points, spin-polarised) on 16 vCPUs (AMD EPYC), summing to 66 s.", "r²SCAN single point with band energies (6 atoms, 1,024 k-points, bands at 234 k-points, spin-polarised): 16 s on 16 vCPUs (AMD EPYC).", "Together these used 51 vCPU-minutes."]}}